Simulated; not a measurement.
{"formula": "CaCo4O8", "space_group": "C2/m", "property": "band gap", "method": {"name": "HSE06, without phonons or spin–orbit coupling", "program": "dft", "known_error": "In our tests on 44 magnetic insulators of 3d metals, HSE06 missed the measured gap, mostly an edge of absorption, by 0.7 eV on average, and was usually too wide."}, "notes": ["Coordinates of k are in the reciprocal axes of the conventional cell.", "The remaining notes are on the crystal's structure and ground state.", "r²SCAN+U can choose the wrong magnetic order, or give one to a crystal that really has none."], "values": {"band_gap_eV": 1.67, "gap_type": "indirect", "valence_top_at": "zone-boundary point k = (1, 0, 0)", "conduction_bottom_at": "Γ", "least_direct_gap_eV": 1.82, "least_direct_gap_at": "Γ", "sizes_of_the_largest_moments_within_atomic_spheres_μB": {"Co": 0.41, "O": 0.38}}, "structure": {"cell": {"a": 12.432, "b": 2.866, "c": 8.7, "beta": 129.83}, "sites": [["Ca", "2a", 0, 0, 0], ["Co", "4i", 0.1407, 0, 0.4676], ["Co", "4i", 0.3355, 0, 0.1786], ["O", "4i", 0.0456, 0, 0.7556], ["O", "4i", 0.299, 0, 0.9327], ["O", "4i", 0.3407, 0, 0.6614], ["O", "4i", 0.3701, 0, 0.4097]], "relaxed_in": "r²SCAN+U (U = 2.3 eV on Co)", "starting_structure": "a calculated one from the Materials Project"}, "ground_state": {"method": "r²SCAN+U", "program": "dft", "energy_above_hull_meV_per_atom": 79, "band_gap_eV": 0.64, "magnetic_order": "antiferromagnetic"}, "notes_on_the_results": {"notes": ["The remaining notes are on the crystal's structure and ground state.", "The crystal's relaxation began in space group Cm with 13 atoms in the primitive cell, and ended within 0.03 Å of the higher symmetry of space group C2/m.", "Another structure of this formula, one from the Materials Project in space group C2/m too but 25% larger in volume, lies 41 meV per atom below the crystal."]}, "run_times": {"this_property": ["HSE06 single point with band energies (13 atoms, 81 k-points, bands at 7 k-points, spin-polarised): 54 s on 16 vCPUs (AMD EPYC)."]}}